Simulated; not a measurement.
{"formula": "Y6Ge2Te3S", "space_group": "C2/m", "property": "surface energy and work function", "of": {"face": "(1 0 0)", "termination": "Y, with GeTe at 0.14 Å beneath it as cut"}, "method": {"name": "r²SCAN+rVV10 on a slab", "program": "dft", "known_error": "In our r²SCAN tests, work functions were 0.2 eV too low on average and up to 0.7 (37 faces of 16 crystals), and five elements' mean surface energies within 21% of measurement; compounds' are untested."}, "notes": ["The surface stress is rough: in our test on one face of a metal, it went from 0.8 to 1.9 N/m with the mesh and the thickness.", "The cut breaks 5.6 Y–Ge (2.89 Å) and 5.6 Y–Te (3.13 Å) bonds per nm², for the two new faces together.", "The slab is bare and stoichiometric. A learned potential (PET-OMat) chose its cut and starting positions, from which r²SCAN+rVV10 relaxed it. A reconstruction may have been missed, and no other thickness was tried.", "The values leave out spin–orbit coupling."], "values": {"surface_energy_J_per_m2": 0.84, "work_function_eV": 3.43, "tensile_surface_stress_averaged_over_directions_N_per_m": 1.1, "outer_atoms_move_out_from_slab_middle_A": {"Y": -0.19}}, "structure": {"cell": {"a": 18.503, "b": 4.177, "c": 8.514, "beta": 105.04}, "sites": [["Y", "4i", 0.1603, 0, 0.6007], ["Y", "4i", 0.173, 0, 0.0647], ["Y", "4i", 0.4917, 0, 0.269], ["Ge", "4i", 0.3344, 0, 0.1704], ["Te", "2a", 0, 0, 0], ["Te", "4i", 0.3349, 0, 0.6665], ["S", "2c", 0, 0, 0.5]], "relaxed_in": "r²SCAN+rVV10", "starting_structure": "a calculated one from the Alexandria database", "slab": {"atoms": 24, "thickness_A": 17.9, "surface_cell": {"a": 4.18, "b": 8.51, "gamma": 90.0}}}, "ground_state": {"method": "r²SCAN+rVV10", "program": "dft", "energy_above_hull_meV_per_atom": 15, "magnetic_order": "none"}, "notes_on_the_results": {"notes": ["Another cut of this face gives 0.83 J/m², as the mean of its two sides."]}, "run_times": {"this_property": ["The learned potential PET-OMat, first guess at the structure, which DFT may not use (12 atoms): 9 s on 4 vCPUs (AMD EPYC).", "The learned potential PET-OMat, screening and relaxations of candidate slabs, 3 runs (at most 112 atoms): from 55 s (1 face) to 5.0 min (16 faces) on 16 vCPUs (AMD EPYC), summing to 7.1 min.", "r²SCAN+rVV10 relaxation in a fixed cell, 5 runs (cell with vacuum): from 52 s (24 atoms, 45 k-points, 5 steps) to 1.9 min (24 atoms, 36 k-points, 5 steps) on 16 vCPUs (Intel Xeon), summing to 6.7 min.", "r²SCAN+rVV10 single point, 9 runs: from 23 s (12 atoms, 624 k-points) to 2.6 min (48 atoms, 30 k-points, cell with vacuum) on 16 vCPUs, summing to 11 min.", "Together these used 6.7 vCPU-hours.", "These runs were for 5 cuts of its faces together."]}}